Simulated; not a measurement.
{"formula": "InTiSe2", "space_group": "P-6m2", "property": "electric field gradients and quadrupole couplings", "method": {"name": "r²SCAN", "program": "dft", "known_error": "In our tests on 74 crystals, none a known magnet or with a U, 83 quadrupole couplings lay typically 10% from the measured ones, but small ones can be far off, and in four salts with nearly degenerate d orbitals Fe's Mössbauer splittings were mostly 1.6 to 3 times too large."}, "notes": ["The gradients are for atoms at rest. Vzz is the tensor's principal value of largest size. A coupling is the size of eQVzz/h, for the isotope's tabulated quadrupole moment Q (Stone, IAEA, INDC(NDS)-0833, 2021).", "Spin–orbit coupling is left out, which can move the gradients at and beside In. In our tests it moved some heavy elements' by next to nothing, and Bi's in Bi₂Se₃ by over half.", "The gradients are those of the magnetic state, whose order, uneven filling of the orbitals or slight distortion can give a site a gradient or an asymmetry that the structure's symmetry forbids. Where it makes a site's atoms differ, the largest is given. An NQR line leaves out the hyperfine field of that order, which would split it.", "The remaining notes are on the crystal's structure and ground state.", "Without a U, r²SCAN can turn an insulating sulfide or selenide with moments into a metal, as r²SCAN did GaV₄S₈ in our tests, though most such metals had no gap in HSE06 either.", "r²SCAN can give a metal moments that are too large, or that the real one lacks, and can choose the wrong order."], "caution": "Some of these results are doubtful; see the notes after them.", "structure": {"cell": {"a": 3.487, "c": 9.106}, "sites": [["In", "1a", 0, 0, 0], ["Ti", "1d", "1/3", "2/3", 0.5], ["Se", "2g", 0, 0, 0.3262]], "relaxed_in": "r²SCAN", "starting_structure": "a calculated one from the Open Quantum Materials Database"}, "values": {"sites": {"In": {"Vzz_1e21_V_per_m2": 2.35, "asymmetry": 0.0, "Vzz_axis": "along c (towards a neighbouring Se)", "isotope": "115In", "quadrupole_coupling_size_MHz": 43.9, "highest_NQR_line_MHz": 7.31}, "Ti": {"Vzz_1e21_V_per_m2": -3.32, "asymmetry": 0.0, "isotope": "49Ti", "quadrupole_coupling_size_MHz": 19.8, "highest_NQR_line_MHz": 4.25}, "Se": {"Vzz_1e21_V_per_m2": 3.37, "asymmetry": 0.0}}}, "ground_state": {"method": "r²SCAN", "program": "dft", "energy_above_hull_meV_per_atom": 88, "magnetic_order": "ferromagnetic", "kind_of_order_is_decided_in_this_method": false}, "notes_on_the_results": {"notes": ["At In, a coarser mesh of k-points changes the gradient by 5%.", "By Löwdin's projections, In's p orbital along the axis of Vzz holds 0.43 electrons, and the two across it 0.54 each on average. These counts move charge from anions to cations, so they compare only between sites with like neighbours, and to about 0.03 electron. In our tests an imbalance of under 0.2 electron followed the gradient poorly.", "At Ti and Se, a coarser mesh of k-points may change the gradient by up to a quarter, or by 0.04 × 10²¹ V/m² where it is small.", "The remaining notes are on the crystal's structure and ground state.", "The magnetic order is undecided, since the lowest states are too close to rank with confidence."]}, "run_times": {"this_property": ["r²SCAN single point with electric field gradients, 2 runs (4 atoms, spin-polarised): 28 s (4,761 k-points) and 85 s (13,312 k-points) on 16 vCPUs (Intel Xeon).", "r²SCAN single point (4 atoms, 3,200 k-points, spin-polarised): 70 s on 4 vCPUs (AMD EPYC).", "Together these used 35 vCPU-minutes."]}}